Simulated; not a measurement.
{"material": "amorphous SiO₂/largely crystalline HfO₂ with an oxide layer of Te", "family": "dipole layers between amorphous silica and largely crystalline hafnia", "design": {"dopant": "Te", "codopant": null, "share": 50}, "added_cations_1e14_per_cm2": {"Te": 7.26}, "method": "Learned potentials made this structure. NEP89 quenched the two films, and PET-MAD relaxed them, and then, with every mass set to 25 u, melted the middle of the stack at 5000 K, held it at 3200 K for 4.5 ps, cooled it to 1400 K in 9 ps and then to 100 K, and relaxed it. r²SCAN at 500 eV (PAW, Γ point, dipole correction) then relaxed it for up to 12 steps, towards 0.12 eV/Å. Atoms tagged 0 stayed where the potentials put them, and those tagged 2 moved as one body. The undoped stacks' and crystalline oxides' values were calculated beforehand in the DFT code, with the same PAW files. A threshold shift is the vacuum step of a blank, which is the same stack with a layer of HfO₂, less this stack's.", "check_against_measurements": "This method missed its check: for six elements, differences between mean shifts were 0.32 V off, where 0.25 was allowed and predicting no change gives 0.44. That supports a large change's direction, and not its size. The other quantities are unchecked. No measured shift was compared for Te.", "limits": "There is no silicon channel, gate metal or fixed charge, and the layer was put at the interface by hand. The potentials have no explicit long-range electrostatics. PET-MAD's energies favour large dipoles more than r²SCAN's do, so it probably exaggerates differences between layers. The slab's free faces can set its gap. The melt's height is fixed by an assumed volume for each oxide, which the added thickness mostly repeats.", "note": "This is one small glass. Its step scatters from glass to glass by 0.6 to 1.2 V, depending on the layer, so only the mean of many is a prediction. A state's shares are as the DFT code divides it among the atoms, and another division would give other shares.", "zero_of_the_shifts": "The blank only adds HfO₂ to HfO₂, which should shift nothing, yet its vacuum step lies 0.26 ± 0.05 V from that of the stack with no layer, for an unknown cause. So the zero of these shifts is unsure by about that much, and those from the blank were mostly more negative than the measured ones.", "threshold_shift_of_all_cells_V": {"mean": -0.907, "standard_error": 0.072, "cells": 128, "mean_from_the_stack_with_no_layer": -0.642}, "r2SCAN": {"vacuum_step_hafnia_less_silica_eV": -0.397, "slab_gap_eV": 2.754, "highest_filled_state_shares": {"O": 0.94, "Si": 0.0, "Hf": 0.05, "Te": 0.01}, "lowest_empty_state_shares": {"O": 0.44, "Si": 0.01, "Hf": 0.02, "Te": 0.54}, "threshold_shift_V": -1.457, "largest_force_left_eV_per_angstrom": 0.107, "dopants": {"Te": {"effective_coordination_number": 3.33, "oxygen_bond_angstrom": 1.932, "share_of_its_oxygens_on_Si": 0.15, "share_of_its_oxygens_on_Hf": 0.77}}, "Si_O_Si_bridges": 45, "oxygens_on_one_Si": 6, "O_O_bonds": 0}, "structure_from_the_learned_potentials": {"cell_angstrom": [10.5, 10.5, 30.0], "elements": "O O O O O O O O O O Si O O Si O Si O Si Si Si O O Si O Si Si O O O O O O O O O Si Si Si Si O O O O Si Si Si Si O O O O O O Si O Si Si Si O Si Si O O O Si O O O O O O O Hf O O Hf O O O Hf Hf O Hf O Hf Hf Hf Hf O Hf O O Hf O O O Hf Hf Hf O O O O O O O O O O O O Hf Hf O Hf Hf O O O Hf O O Hf O O O O O Hf O O O O O O Hf O O Hf O O O O Hf O O O Te Te O Te O O O O Te O Te O O Te O Te Te O O O O", "tags": "000000101001100110010111001110000001011111110011010100101011101010111111111211222211112211212122112222211112221211221211111121212122122122112222111111111111111111111111", "positions_angstrom": [[5.554, 1.892, 6.218], [6.562, 4.452, 5.709], [10.26, 9.547, 7.655], [0.335, 1.472, 8.774], [4.855, 10.169, 7.582], [3.696, 0.195, 5.241], [8.753, 5.141, 11.755], [0.95, 10.071, 5.328], [1.663, 8.17, 12.08], [6.982, 8.707, 7.683], [5.445, 3.518, 6.512], [3.708, 7.563, 13.555], [4.65, 1.112, 11.383], [2.313, 3.588, 6.145], [0.058, 5.784, 7.92], [3.531, 7.525, 9.67], [2.519, 5.644, 12.239], [0.138, 5.9, 6.306], [1.889, 1.726, 8.377], [5.244, 7.966, 13.369], [4.656, 7.613, 8.487], [2.232, 6.625, 9.308], [2.265, 7.027, 13.075], [7.971, 3.77, 9.682], [2.177, 0.62, 5.701], [10.296, 10.442, 8.983], [6.831, 3.449, 12.21], [2.202, 0.335, 11.815], [9.052, 2.328, 11.518], [8.821, 9.131, 5.624], [3.919, 3.954, 6.054], [5.776, 3.847, 8.102], [0.394, 7.495, 5.956], [2.238, 0.575, 7.31], [6.264, 9.827, 5.442], [5.714, 10.393, 11.295], [7.304, 8.705, 6.069], [3.103, 1.542, 11.192], [0.748, 5.898, 9.429], [9.355, 7.577, 12.638], [8.886, 0.228, 9.77], [6.078, 5.34, 10.151], [3.081, 9.026, 10.072], [1.685, 4.279, 11.897], [7.601, 5.665, 6.152], [6.919, 4.729, 8.906], [8.691, 0.724, 11.321], [5.395, 9.274, 12.414], [7.612, 5.646, 7.774], [2.772, 3.016, 11.795], [9.173, 5.46, 5.705], [9.494, 10.349, 12.391], [2.057, 3.175, 7.693], [10.387, 9.056, 6.112], [0.636, 9.61, 10.072], [5.102, 0.3, 6.098], [6.068, 6.654, 11.073], [5.566, 8.991, 8.448], [1.015, 4.57, 10.389], [1.854, 9.418, 11.082], [8.207, 3.682, 11.295], [7.103, 7.134, 5.615], [4.518, 7.108, 10.894], [1.957, 2.213, 5.279], [8.961, 6.718, 11.338], [1.336, 4.87, 5.795], [5.837, 9.597, 9.906], [7.534, 7.31, 10.733], [0.702, 3.972, 13.124], [10.14, 6.788, 10.233], [2.885, 1.615, 9.607], [7.106, 0.591, 11.661], [0.207, 6.719, 15.92], [7.512, 5.832, 17.45], [8.021, 2.067, 21.132], [1.337, 7.193, 23.226], [10.055, 0.995, 19.006], [4.963, 4.337, 21.317], [8.336, 5.828, 24.702], [10.087, 4.528, 24.331], [4.839, 1.944, 23.229], [4.839, 5.825, 24.698], [10.226, 10.442, 20.773], [9.01, 7.576, 15.304], [4.252, 8.432, 16.23], [6.788, 3.782, 20.952], [6.585, 9.777, 24.328], [6.589, 4.532, 24.329], [0.892, 9.11, 20.063], [5.015, 7.98, 19.408], [6.585, 8.304, 22.936], [4.162, 6.443, 15.999], [1.336, 1.942, 23.23], [1.749, 6.48, 20.375], [1.335, 8.633, 24.751], [8.334, 0.575, 24.706], [3.345, 5.135, 17.104], [9.314, 4.899, 18.765], [10.084, 9.779, 24.329], [3.088, 3.054, 22.945], [10.087, 3.054, 22.943], [8.334, 8.634, 24.748], [4.84, 3.384, 24.756], [4.865, 0.161, 16.209], [0.541, 8.614, 17.018], [3.209, 3.589, 19.349], [7.389, 0.638, 18.614], [4.833, 0.575, 24.701], [10.087, 8.304, 22.939], [3.086, 8.305, 22.939], [1.073, 1.649, 20.936], [8.336, 7.192, 23.224], [6.876, 0.314, 20.53], [7.077, 7.495, 19.559], [4.836, 7.193, 23.224], [3.088, 4.528, 24.331], [4.616, 7.06, 21.123], [1.337, 5.824, 24.7], [9.821, 6.779, 18.277], [3.497, 5.415, 20.635], [6.625, 4.466, 14.861], [5.876, 8.213, 17.479], [8.759, 1.387, 17.409], [4.184, 5.959, 18.796], [8.337, 3.385, 24.756], [0.396, 3.844, 19.377], [10.084, 5.776, 22.744], [0.316, 9.26, 14.27], [8.337, 1.942, 23.231], [2.606, 9.246, 15.48], [1.336, 3.382, 24.759], [3.079, 0.526, 22.745], [7.057, 2.021, 16.158], [3.087, 5.777, 22.745], [10.082, 0.526, 22.746], [1.445, 7.669, 18.837], [4.836, 8.633, 24.752], [6.584, 0.527, 22.745], [6.69, 4.051, 16.868], [5.31, 1.914, 20.758], [1.334, 0.574, 24.703], [6.588, 5.776, 22.741], [6.589, 3.055, 22.942], [3.085, 9.78, 24.329], [5.275, 9.74, 20.142], [8.451, 9.672, 20.869], [4.737, 3.595, 17.001], [6.143, 0.741, 15.043], [7.77, 7.729, 17.841], [1.612, 6.138, 17.357], [5.516, 3.938, 13.478], [0.241, 2.353, 17.022], [6.202, 3.477, 18.951], [8.232, 4.966, 20.323], [2.283, 3.89, 15.72], [0.926, 10.094, 15.89], [10.093, 4.794, 15.752], [4.639, 2.357, 18.95], [6.072, 6.661, 12.728], [5.771, 8.435, 14.796], [1.154, 2.176, 19.023], [3.293, 8.4, 18.208], [0.607, 3.296, 15.152], [8.938, 8.993, 13.891], [8.444, 3.424, 17.692], [1.348, 6.721, 14.35], [5.121, 2.164, 14.118], [9.265, 0.062, 16.016]]}, "structure_after_r2SCAN": {"cell_angstrom": [10.5, 10.5, 30.0], "elements": "O O O O O O O O O O Si O O Si O Si O Si Si Si O O Si O Si Si O O O O O O O O O Si Si Si Si O O O O Si Si Si Si O O O O O O Si O Si Si Si O Si Si O O O Si O O O O O O O Hf O O Hf O O O Hf Hf O Hf O Hf Hf Hf Hf O Hf O O Hf O O O Hf Hf Hf O O O O O O O O O O O O Hf Hf O Hf Hf O O O Hf O O Hf O O O O O Hf O O O O O O Hf O O Hf O O O O Hf O O O Te Te O Te O O O O Te O Te O O Te O Te Te O O O O", "tags": "000000101001100110010111001110000001011111110011010100101011101010111111111211222211112211212122112222211112221211221211111121212122122122112222111111111111111111111111", "positions_angstrom": [[5.554, 1.892, 6.218], [6.562, 4.452, 5.709], [10.26, 9.547, 7.655], [0.335, 1.472, 8.774], [4.855, 10.169, 7.582], [3.696, 0.195, 5.241], [8.77, 5.14, 11.73], [0.95, 10.071, 5.328], [1.685, 8.147, 12.049], [6.982, 8.707, 7.683], [5.445, 3.518, 6.512], [3.752, 7.554, 13.503], [4.658, 1.108, 11.375], [2.313, 3.588, 6.145], [0.058, 5.784, 7.92], [3.536, 7.521, 9.668], [2.552, 5.632, 12.189], [0.138, 5.9, 6.306], [1.889, 1.726, 8.377], [5.285, 7.968, 13.347], [4.656, 7.613, 8.487], [2.238, 6.626, 9.297], [2.317, 7.009, 13.03], [7.973, 3.764, 9.668], [2.177, 0.62, 5.701], [10.296, 10.442, 8.983], [6.851, 3.452, 12.182], [2.214, 0.325, 11.81], [9.075, 2.323, 11.501], [8.821, 9.131, 5.624], [3.919, 3.954, 6.054], [5.776, 3.847, 8.102], [0.394, 7.495, 5.956], [2.238, 0.575, 7.31], [6.264, 9.827, 5.442], [5.732, 10.401, 11.285], [7.304, 8.705, 6.069], [3.112, 1.534, 11.184], [0.756, 5.896, 9.424], [9.394, 7.566, 12.634], [8.894, 0.216, 9.775], [6.088, 5.35, 10.141], [3.096, 9.026, 10.064], [1.698, 4.273, 11.87], [7.601, 5.665, 6.152], [6.919, 4.729, 8.906], [8.708, 0.718, 11.326], [5.427, 9.281, 12.402], [7.612, 5.646, 7.774], [2.78, 3.007, 11.776], [9.173, 5.46, 5.705], [9.51, 10.356, 12.401], [2.057, 3.175, 7.693], [10.387, 9.056, 6.112], [0.653, 9.611, 10.059], [5.102, 0.3, 6.098], [6.089, 6.661, 11.062], [5.566, 8.991, 8.448], [1.024, 4.559, 10.362], [1.867, 9.412, 11.072], [8.23, 3.678, 11.278], [7.103, 7.134, 5.615], [4.537, 7.11, 10.884], [1.957, 2.213, 5.279], [8.981, 6.719, 11.333], [1.336, 4.87, 5.795], [5.853, 9.6, 9.898], [7.558, 7.314, 10.722], [0.715, 3.988, 13.093], [10.161, 6.79, 10.231], [2.888, 1.601, 9.599], [7.119, 0.608, 11.646], [0.3, 6.633, 15.885], [7.721, 5.787, 17.39], [8.182, 1.92, 21.038], [1.502, 7.006, 23.133], [10.201, 0.912, 18.905], [5.113, 4.203, 21.218], [8.501, 5.641, 24.609], [10.252, 4.342, 24.238], [5.004, 1.757, 23.136], [5.004, 5.638, 24.605], [10.355, 10.339, 20.665], [9.12, 7.547, 15.299], [4.374, 8.43, 16.233], [6.952, 3.67, 20.894], [6.75, 9.59, 24.235], [6.754, 4.345, 24.236], [1.022, 9.024, 19.954], [5.142, 7.856, 19.364], [6.75, 8.118, 22.843], [4.228, 6.449, 15.931], [1.501, 1.756, 23.138], [1.888, 6.399, 20.375], [1.5, 8.446, 24.658], [8.5, 0.388, 24.613], [3.473, 5.078, 16.999], [9.503, 4.817, 18.728], [10.25, 9.592, 24.236], [3.253, 2.867, 22.852], [10.252, 2.868, 22.85], [8.499, 8.447, 24.655], [5.005, 3.198, 24.663], [5.05, 0.158, 16.203], [0.727, 8.523, 16.94], [3.373, 3.448, 19.252], [7.476, 0.586, 18.519], [4.998, 0.388, 24.608], [10.252, 8.117, 22.846], [3.252, 8.119, 22.846], [1.237, 1.532, 20.825], [8.501, 7.006, 23.131], [7.015, 0.187, 20.437], [7.182, 7.342, 19.53], [5.001, 7.006, 23.132], [3.253, 4.342, 24.238], [4.764, 6.894, 21.042], [1.502, 5.637, 24.606], [9.984, 6.731, 18.306], [3.624, 5.262, 20.566], [6.769, 4.463, 14.798], [6.031, 8.116, 17.435], [8.875, 1.321, 17.35], [4.245, 5.874, 18.719], [8.502, 3.199, 24.663], [0.589, 3.738, 19.288], [10.249, 5.589, 22.651], [0.412, 9.232, 14.223], [8.502, 1.755, 23.138], [2.766, 9.291, 15.411], [1.501, 3.195, 24.666], [3.244, 0.34, 22.652], [7.219, 2.004, 16.07], [3.252, 5.591, 22.652], [10.247, 0.339, 22.653], [1.59, 7.54, 18.805], [5.001, 8.446, 24.659], [6.749, 0.34, 22.652], [6.876, 4.027, 16.805], [5.49, 1.803, 20.628], [1.499, 0.387, 24.61], [6.753, 5.59, 22.648], [6.754, 2.868, 22.849], [3.25, 9.593, 24.236], [5.409, 9.618, 20.082], [8.6, 9.537, 20.686], [4.924, 3.603, 16.891], [6.277, 0.734, 14.994], [7.915, 7.669, 17.851], [1.709, 6.027, 17.307], [5.586, 3.931, 13.49], [0.369, 2.293, 16.926], [6.344, 3.439, 18.87], [8.416, 4.841, 20.272], [2.388, 3.836, 15.638], [1.058, 10.021, 15.84], [10.184, 4.709, 15.732], [4.834, 2.272, 18.838], [6.106, 6.661, 12.71], [5.841, 8.426, 14.762], [1.318, 2.059, 18.942], [3.434, 8.336, 18.16], [0.706, 3.232, 15.115], [9.024, 8.968, 13.916], [8.59, 3.355, 17.674], [1.425, 6.696, 14.322], [5.23, 2.156, 14.13], [9.338, -0.005, 15.949]]}, "run_times": ["melt and quench of 2 cells with the learned potential PET-MAD, 64 runs (168 atoms): 2,813 to 6,024 s each on 4 vCPUs (AMD EPYC, Intel Xeon).", "r²SCAN relaxation, 128 runs (168 atoms): 122 to 810 s each on 16 vCPUs (AMD EPYC, Intel Xeon).", "HSE06 single point, 4 runs (168 atoms): 427 to 714 s each on 16 vCPUs (AMD EPYC, Intel Xeon)."]}